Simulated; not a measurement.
{"formula": "Sr6Pd3Ga", "space_group": "P2_1/m", "property": "orbital make-up of the electronic states", "method": {"name": "r²SCAN, with Löwdin's projections of the states", "program": "our DFT code", "known_error": "In our tests on 61 crystals, our DFT code and VASP agreed within 0.05 eV on a centre and 1 point on a share nine times in ten, but another choice of orbitals often changes a share by 10 to 60% of itself, and typically moves a centre by 0.1 eV, or by 0.3 for an early metal's d and 0.7 for a metal's p."}, "notes": ["Our DFT code projects the states on free atoms' orbitals, made orthogonal by Löwdin's method, and our own script averages over energy, so counts and shares are approximate.", "A shell's centre is the mean energy of the middle 80% of its filled states, over all its element's atoms, and its marks are the means around their 10% and 90% points. Its count includes its share of the bonds, so a formally empty shell has one too.", "Energies are from the Fermi level, and states are counted down to −12 eV, or −17 for Ga 4s and Ga 4p. A shell may have gaps between its marks, so its centre is a mean and needn't be a level. Weight in a distant band can pull a mark far out, and the centre too.", "Densities of states are of both spins, and are converged to about 5%, except beside narrow peaks and in dips. Those at the Fermi level are averaged over about 0.1 eV, so beside a steep edge they take in its tail.", "The rest of the states lies in shells that aren't named, such as most elements' outer s, or in no orbital, as between the atoms. Most metals' empty p shells aren't projected on, so their neighbours' counts and shares take in part of that weight.", "The empty d shell of Sr is projected on for the shares, and not for the counts.", "The d shell of Sr is wide enough to take in part of the neighbours' states, so its weight at the Fermi level can be too high."], "structure": {"cell": {"a": 11.186, "b": 4.436, "c": 14.889, "beta": 111.18}, "sites": [["Sr", "2e", -0.0041, 0.25, 0.3875], ["Sr", "2e", 0.0635, 0.25, 0.9074], ["Sr", "2e", 0.3754, 0.25, 0.5835], ["Sr", "2e", 0.6503, 0.25, 0.1752], ["Sr", "2e", 0.6617, 0.25, 0.9064], ["Sr", "2e", 0.7528, 0.25, 0.6781], ["Pd", "2e", 0.1736, 0.25, 0.1601], ["Pd", "2e", 0.4133, 0.25, 0.9743], ["Pd", "2e", 0.8224, 0.25, 0.5], ["Ga", "2e", 0.4158, 0.25, 0.2686]], "relaxed_in": "r²SCAN", "starting_structure": "a calculated one from the Alexandria database"}, "values": {"filled_shells": {"Pd 4d": {"electrons_per_atom": 9.7, "centre_eV": -2.79, "lower_mark_eV": -3.2, "upper_mark_eV": -2.1}, "Ga 4s": {"electrons_per_atom": 1.7, "centre_eV": -5.92, "lower_mark_eV": -6.6, "upper_mark_eV": -2.2}, "Ga 4p": {"electrons_per_atom": 3.0, "centre_eV": -1.26, "lower_mark_eV": -3.0, "upper_mark_eV": -0.2}}, "states_at_the_fermi_level_per_eV_per_atom": 0.53, "mean_states_per_eV_per_atom_in_ranges_from_the_fermi_level": {"−1.5 to 0 eV": 0.49, "−0.3 to 0 eV": 0.52, "0 to 0.3 eV": 0.6, "0 to 1.5 eV": 0.85}, "shares_at_the_fermi_level_percent": {"Sr 4d": 53, "Ga 4p": 16, "Pd 4d": 5, "Ga 4s": 1, "the rest": 25}, "states_at_the_fermi_level_per_eV_per_atom_of_its_element": {"Sr 4d": 0.47, "Pd 4d": 0.085, "Ga 4s": 0.037, "Ga 4p": 0.84}}, "ground_state": {"method": "r²SCAN", "program": "our DFT code", "energy_above_hull_meV_per_atom": 82, "magnetic_order": "none"}, "notes_on_the_results": {"notes": ["Within 1.5 eV of the Fermi level the density of states, per eV and atom and averaged over about 0.1 eV, is highest (1.15) at +1.40 eV. Within 1.5 eV of the Fermi level it is lowest (0.34) at the lower end of that range."]}, "run_times": {"this_property": ["Our DFT code, r²SCAN single point with density of states, 2 runs (20 atoms, 96 k-points, 525-point k-mesh for the density of states): 3.6 to 5.4 min each on 16 vCPUs (Intel Xeon).", "Of these, the runs added for the analysis of the shells (methods run: r²SCAN) used 87 vCPU-minutes.", "Of these, the runs added for the analysis of the Fermi level (methods run: r²SCAN) used 58 vCPU-minutes.", "A calculation may also rest on runs that weren't added for it."]}}